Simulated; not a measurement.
{"formula": "ZnGaAlTe2Se2", "space_group": "P1", "property": "Seebeck coefficient against doping and temperature", "of": {"carriers": "electrons"}, "method": {"name": "Boltzmann equation at a constant relaxation time, on HSE06's bands with spin–orbit coupling, as our own script fitted them to its levels and r²SCAN's", "program": "The DFT code and BoltzTraP2 26.3.1", "known_error": "In our only tests with gaps over 1 eV in r²SCAN, on three oxides and TiCoSb, whose gaps reach 2.2 eV, it fell short of all 14 measured coefficients, typically by a third."}, "notes": ["BoltzTraP2 interpolated the bands from 630 k-points that symmetry leaves distinct, and misses further points near the edges by about 1 meV.", "Each mass is that of one parabolic band with as many electrons and the same conductivity or Seebeck coefficient.", "The values without an axis are for grains of all orientations side by side. In so low a symmetry the axes are the conductivity's principal ones, which are found anew at each doping and temperature.", "While one sign of carrier conducts, the coefficient depends on how the relaxation time changes with energy, and not on its length. The second set of values has scattering in proportion to the density of states, which in doped crystals missed measurements by more, nearly always falling short, and sometimes had the wrong sign.", "Doping only moves the Fermi level in the static crystal's bands, which is crude at 10²¹ per cm³. Phonon drag and polarons are left out, and whether the crystal can be so doped or so heated isn't calculated.", "The remaining notes are on the crystal's structure and ground state.", "The gap in r²SCAN+rVV10 is typically 20 to 30% too narrow, by our tests.", "With spin–orbit coupling a gap in r²SCAN+rVV10 is usually too narrow, so it needn't be nearer the real one than the gap without."], "values": {"net_doping_per_cm3": [1e+18, 1e+19, 1e+20, 1e+21], "seebeck_coefficient_microvolt_per_K": {"300 K": [-406, -218, -101, -35], "600 K": [-537, -344, -182, -72], "900 K": [-622, -426, -244, -107]}, "seebeck_coefficient_with_scattering_by_density_of_states_microvolt_per_K": {"300 K": [-347, -160, -30, 4], "600 K": [-441, -247, -85, -3], "900 K": [-508, -312, -135, -20]}, "seebeck_coefficient_by_axis_microvolt_per_K": {"best conducting": {"300 K": [-406, -217, -98, -33], "600 K": [-533, -340, -178, -66], "900 K": [-614, -418, -237, -99]}, "second": {"300 K": [-405, -217, -105, -39], "600 K": [-542, -349, -190, -80], "900 K": [-632, -436, -255, -118]}, "third": {"300 K": [-409, -220, -101, -36], "600 K": [-539, -346, -184, -72], "900 K": [-625, -428, -247, -108]}}, "conductivity_over_relaxation_time_1e18_per_ohm_m_s": {"300 K": [0.058, 0.57, 5.3, 44], "600 K": [0.054, 0.54, 5.2, 41], "900 K": [0.05, 0.49, 4.8, 38]}, "conductivity_over_relaxation_time_by_axis_1e18_per_ohm_m_s": {"best conducting": {"300 K": [0.087, 0.86, 7.9, 61], "600 K": [0.081, 0.8, 7.6, 57], "900 K": [0.072, 0.72, 6.9, 51]}, "second": {"300 K": [0.049, 0.48, 4.5, 42], "600 K": [0.046, 0.46, 4.6, 40], "900 K": [0.044, 0.44, 4.3, 37]}, "third": {"300 K": [0.037, 0.36, 3.4, 29], "600 K": [0.035, 0.35, 3.4, 27], "900 K": [0.032, 0.32, 3.1, 25]}}, "fermi_level_above_the_conduction_band_bottom_eV": {"300 K": [-0.06, 0.01, 0.13, 0.38], "600 K": [-0.18, -0.05, 0.1, 0.36], "900 K": [-0.33, -0.15, 0.05, 0.33]}, "conductivity_mass_in_electron_masses": {"300 K": [0.49, 0.5, 0.53, 0.64], "600 K": [0.52, 0.52, 0.54, 0.69], "900 K": [0.57, 0.57, 0.59, 0.75]}, "seebeck_mass_in_electron_masses": {"300 K": [0.51, 0.52, 0.78, 1.2], "600 K": [0.7, 0.72, 0.89, 1.2], "900 K": [0.9, 0.91, 1.0, 1.3]}, "highest_power_factor_over_relaxation_time_1e10_W_per_m_K2_s": {"300 K": 7.5, "600 K": 24, "900 K": 44}, "doping_at_that_power_factor_per_cm3": {"300 K": 3e+20, "600 K": 4e+20, "900 K": 7e+20}, "seebeck_coefficient_at_that_power_factor_microvolt_per_K": {"300 K": -71, "600 K": -107, "900 K": -123}, "with_a_coefficient_of_at_least_100_microvolt_per_K": {"highest_power_factor_over_relaxation_time_1e10_W_per_m_K2_s": {"300 K": 5.4}, "doping_at_that_power_factor_per_cm3": {"300 K": 1e+20}, "seebeck_coefficient_at_that_power_factor_microvolt_per_K": {"300 K": -101}}, "gap_of_these_bands_eV": 2.23}, "structure": {"cell": {"a": 5.723, "b": 5.797, "c": 6.937, "alpha": 113.61, "beta": 113.95, "gamma": 90.07}, "sites": [["Zn", "1a", 0, 0, 0], ["Ga", "1a", 0.2709, 0.7668, 0.4972], ["Al", "1a", 0.4984, 0.5383, 0.9952], ["Te", "1a", 0.1018, 0.1502, 0.7266], ["Te", "1a", 0.8674, 0.3909, 0.2687], ["Se", "1a", 0.3927, 0.8989, 0.2526], ["Se", "1a", 0.6297, 0.6305, 0.741]], "relaxed_in": "r²SCAN+rVV10", "starting_structure": "a calculated one from the Open Quantum Materials Database"}, "ground_state": {"method": "r²SCAN+rVV10", "program": "dft", "energy_above_hull_meV_per_atom": 45, "magnetic_order": "none"}, "notes_on_the_results": {"notes": ["The bands are r²SCAN's, corrected by a fit to HSE06's own levels at 46 k-points. Near the edges the fit misses a point that is left out of it by about 6 meV, on average.", "The bands have a gap of 2.23 eV, against a gap of 1.78 eV in r²SCAN with spin–orbit coupling.", "Within 0.3 eV of their bottom, the conduction bands have minima at the zone-boundary point k = (0, 0, 0.5) (one valley), at the zone-boundary point k = (0.5, 0.5, −0.5) (one valley, 0.14 eV higher), at the zone-boundary point k = (0.5, −0.5, 0) (one valley, 0.14 eV higher) and at Γ (one valley, 0.15 eV higher). Here k is in the reciprocal axes of the conventional cell. Valleys with a barrier of under 15 meV between them count as one.", "The highest power factor is sought among the dopings of 10¹⁷ to 10²¹ per cm³ that give the coefficient the carriers' own sign, and leave the Fermi level within 0.5 eV of the gap. At 300 K its coefficient is under 100 μV/K in size, so the carriers' own conduction of heat would leave a poor thermoelectric."]}, "run_times": {"this_property": ["r²SCAN single point, 2 runs (7 atoms): 14 s (4×4×4 k-mesh) and 36 s (240 k-points) on 4 vCPUs (AMD EPYC).", "r²SCAN single point with band energies (7 atoms, 4×4×4 k-mesh, bands at 196 k-points): 12 s on 16 vCPUs (AMD EPYC).", "r²SCAN single point with band energies (7 atoms, 4×4×4 k-mesh, bands at 44 k-points): 18 s on 4 vCPUs (AMD EPYC).", "r²SCAN+SOC single point with band energies, 9 runs (7 atoms, 4×4×4 k-mesh): from 17 s (bands at 87 k-points) to 69 s (bands at 66 k-points) on 16 vCPUs, summing to 5.6 min.", "Gaussian-process model of a hybrid's correction to the bands, 3 runs: 2 to 3 s each on 4 vCPUs (AMD EPYC), summing to 7 s.", "HSE06+SOC single point with band energies, 2 runs (7 atoms, 3×3×3 k-mesh, light settings): 2.8 min (bands at 14 k-points) and 3.1 min (bands at 18 k-points) on 16 vCPUs (Intel Xeon).", "BoltzTraP2, band interpolation and Boltzmann transport (7 atoms, 16 bands, 630 irreducible k-points): 15 s on 4 vCPUs (AMD EPYC).", "BoltzTraP2, band interpolation and search for valleys (7 atoms, 16 bands, 630 irreducible k-points): 10 s on 4 vCPUs (AMD EPYC).", "Together these used 3.2 vCPU-hours."]}}